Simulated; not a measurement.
{"formula": "Ca3Al2N4", "space_group": "Pnna", "property": "effective masses", "method": {"name": "r²SCAN without spin–orbit coupling or phonons, as the bare bands' conductivity masses, averaged over each edge's carriers at 300 K", "program": "The DFT code and BoltzTraP2 26.3.1", "known_error": "We have no test on bands as narrow as its holes', whose masses depend strongly on the functional, and whose real carriers often hop as small polarons, while in our tests the electrons' masses of 12 semiconductors were 8% off HSE06's."}, "notes": ["A carrier's mass is the harmonic mean over directions.", "The distance to the next band is the least at one k-point, among the states within 0.1 eV of the edge.", "Coordinates of k are in the reciprocal axes of the conventional cell.", "The remaining notes are on the crystal's structure and ground state.", "The gap in r²SCAN is typically 20 to 30% too narrow, by our tests."], "structure": {"cell": {"a": 5.637, "b": 9.724, "c": 9.019}, "sites": [["Ca", "4c", 0.25, 0, 0.0969], ["Ca", "8e", 0.1173, 0.1548, 0.4148], ["Al", "4c", 0.25, 0, 0.7703], ["Al", "4d", 0.6661, 0.25, 0.25], ["N", "8e", 0.0086, 0.0963, 0.6663], ["N", "8e", 0.1194, 0.6466, 0.6231]], "relaxed_in": "r²SCAN", "starting_structure": "a calculated one from the Open Quantum Materials Database"}, "values": {"electron_mass_mₑ": 0.45, "electron_masses_by_direction_mₑ": {"along b": 0.38, "along a": 0.46, "along c": 0.53}, "electron_density_of_states_mass_mₑ": 0.43, "effective_density_of_conduction_states_at_300_K_per_cm3": 7.1e+18, "conduction_bottom_at": "Γ", "distance_to_the_next_conduction_band_eV": 0.51, "hole_mass_mₑ": 4.0, "hole_masses_by_direction_mₑ": {"along b": 1.8, "along c": 6.6, "along a": 16}, "hole_density_of_states_mass_mₑ": 8.3, "effective_density_of_valence_states_at_300_K_per_cm3": 6e+20, "valence_top_at": "near k = (0.48, 0.07, 0.5)", "distance_to_the_next_valence_band_eV": 0.0}, "ground_state": {"method": "r²SCAN", "program": "dft", "energy_above_hull_meV_per_atom": 9, "magnetic_order": "none"}, "notes_on_the_results": {"notes": ["The valence band comes within 0.02 eV of its top at Γ too.", "The remaining notes are on the crystal's structure and ground state.", "The crystal lies 9 meV per atom above another structure of this formula, a measured one (COD 4321678) in space group P2_12_12_1."]}, "run_times": {"this_property": ["r²SCAN single point with band energies, 6 runs (36 atoms, 24 k-points): from 12 s (bands at 39 k-points) to 50 s (bands at 320 k-points) on 16 vCPUs, summing to 3.0 min.", "r²SCAN single point with band energies (36 atoms, 24 k-points, bands at 1 k-point): 15 s on 4 vCPUs (AMD EPYC).", "BoltzTraP2, band interpolation and Boltzmann transport (36 atoms, 10 bands, 469 irreducible k-points): 13 s on 4 vCPUs (Intel Xeon).", "Together these used 50 vCPU-minutes."]}}